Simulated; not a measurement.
{"formula": "FrAmTe2", "space_group": "R-3m", "property": "plasma frequency and Fermi velocity", "method": {"name": "r²SCAN+rVV10", "program": "The DFT code and BoltzTraP2 26.3.1", "known_error": "In our tests on 28 metals, its plasma frequencies missed the measured ones by 13% in the median and were mostly too high, most of all in the magnets Fe and FeSn, at 1.7 and 2.6 times the measured."}, "notes": ["BoltzTraP2 interpolated the bands from 396 irreducible k-points. The sums over the Fermi surface are at 300 K, without spin–orbit coupling. The plasma frequency is Drude's, unscreened. All electrons are taken to have one mean free path λ, which isn't calculated. Correlations that make electrons heavier are left out.", "In reality an actinide's 5f bands are much changed by spin–orbit coupling and by correlation, which are left out, so these figures are only a rough guide wherever those bands reach the Fermi level.", "These are the figures of the magnetic order that is given, and can change much with that order.", "The remaining notes are on the crystal's structure and ground state.", "Nearly all the compounds of Am and Fr from which the hull is built are copies of like elements' compounds, so a missing competing phase is likelier than usual.", "A partly filled 5f shell has several states in r²SCAN, and a calculation can end in one that is up to 0.1 eV per atom above the lowest, with another gap and another ranking of the magnetic orders. In our tests, r²SCAN's volumes for metals with moments on americium ran from 4 to 15% too large. In our tests against measurement, r²SCAN bound trivalent americium too weakly, by about 0.8 eV for each Am atom, and tetravalent by 0.4. So it can make americium divalent where it really isn't.", "The ground state's moments on americium are the spins alone, without the orbital moments that spin–orbit coupling brings. In trivalent americium, the usual kind, the orbital moment cancels the spin, so americium may really have no moment.", "DFT can miss strong correlation in the 5f bands of americium, so the real states at the Fermi level may be quite different.", "r²SCAN+rVV10 can give a metal moments that are too large, or that the real one lacks, and can choose the wrong order."], "caution": "The crystal's structure or ground state is in some doubt; see the notes after the results.", "structure": {"cell": {"a": 4.652, "c": 26.778}, "sites": [["Fr", "3a", 0, 0, 0], ["Am", "3b", 0, 0, 0.5], ["Te", "6c", 0, 0, 0.2289]], "relaxed_in": "r²SCAN+rVV10", "starting_structure": "a guess, made by putting other elements into another crystal's structure, with its cell estimated from like compounds, by learned potentials and a fit to DFT's volumes"}, "values": {"plasma_frequency_eV": 1.6, "rms_fermi_velocity_1e5_m_per_s": 2.29, "resistivity_times_mean_free_path_1e-16_ohm_m2": 49.3, "lowest_plasma_frequency_eV": 0.59, "highest_plasma_frequency_eV": 1.91, "resistivity_times_mean_free_path_along_best_axis_1e-16_ohm_m2": 35.9, "resistivity_times_mean_free_path_along_worst_axis_1e-16_ohm_m2": 198, "spin_polarisation_of_current_percent": 100}, "ground_state": {"method": "r²SCAN+rVV10", "program": "dft", "energy_above_hull_meV_per_atom": 14, "magnetic_order": "ferromagnetic", "kind_of_order_is_decided_in_this_method": false}, "notes_on_the_results": {"notes": ["The plasma frequency is 1.91 eV in the ab plane and 0.59 along c, with a root mean square of 1.60.", "The resistivity times λ is 35.9 × 10⁻¹⁶ Ω m² in the ab plane and 198 along c, with a harmonic mean of 49.3.", "The mean plasma frequency is 1.60 eV for the majority spin and 0.00 eV for the minority spin, which add in squares. In these sums the two spins have 0.78 and 0.00 states per eV and atom. With one relaxation time, the current's spin polarisation is 100%, in favour of the majority spin.", "The remaining notes are on the crystal's structure and ground state.", "The magnetic order is undecided, since the lowest states are too close to rank with confidence."]}, "run_times": {"this_property": ["r²SCAN+rVV10 single point with band energies, 5 runs (4 atoms, 1,350 k-points, spin-polarised): from 32 s (bands at 144 k-points) to 1.7 min (bands at 396 k-points) on 16 vCPUs, summing to 4.5 min.", "BoltzTraP2, band interpolation and Boltzmann transport, 3 runs (4 atoms, 5 bands): from 4 s (58 irreducible k-points) to 4 s (396 irreducible k-points) on 4 vCPUs (AMD EPYC), summing to 12 s.", "Together these used 72 vCPU-minutes."]}}